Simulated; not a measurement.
{"formula": "Pr(HCO2)3", "space_group": "R3m", "property": "phonon spectrum", "method": {"name": "harmonic phonons by finite displacements in r²SCAN", "program": "Our DFT code for the forces and phonopy 4.13 for the interpolation, with our own scripts for the force constants and sums", "known_error": "In our tests of r²SCAN on insulators without moments, the highest optical frequency at Γ, without any longitudinal shift, was typically 1.3% from the measured one (91 crystals) and the entropy at 298 K 1.2% (62), with nine in ten within about 6 and 4%, but one soft polar mode was 30% too low."}, "notes": ["The force constants are from frozen waves at 6 distinct wavevectors, on a superlattice that is at least 13 Å across.", "The LO–TO splitting is from Born charges and ε∞ found by perturbation theory in our DFT code with r²SCAN.", "The sums over the modes are given whether or not the crystal survives to each temperature, and leave out anharmonicity and thermal expansion.", "The sums also lack the part of the 4f electrons that are held in the core.", "An instability between the calculated wavevectors could be missed, as could a weak one to a uniform strain.", "The Debye temperature is that of a Debye spectrum with the same mean frequency, and can lie far from the usual one, which rests on the sound waves.", "The dispersion's lines are in the reciprocal axes of the conventional cell, and run from Γ up to the wave that doubles the primitive cell. A point with * is interpolated, which is least sure for the lowest branches, and can make a real mode imaginary. At ζ = 0 the longitudinal modes have their shift for that direction.", "Wavevectors q are in the reciprocal axes of the conventional cell. After ≡ comes the shortest equivalent one.", "Our tests of these vibrations against measurement had no crystal with a partly filled 4f shell in the core.", "The remaining notes are on the crystal's structure and ground state.", "Pr is calculated as trivalent, with its 4f electrons held in the core, so their moment and levels are left out. Its PAW file is pslibrary's, regenerated with an added f projector that was set by agreement with VASP.", "Pr's filled 4f level can really lie above the anions' bands, and narrow the gap greatly.", "The gap in r²SCAN is usually too narrow, unless a real 4f level lies inside it."], "values": {"has_imaginary_modes": false, "highest_frequency_cm-1": 3036, "optical_frequencies_at_gamma_cm-1": [124, 126, 126, 159, 159, 170, 186, 186, 202, 231, 231, 255, 255, 256, 274, 282, 282, 282, 783, 783, 783, 1091, 1102, 1102, 1380, 1380, 1384, 1428, 1447, 1447, 1597, 1597, 1600, 3034, 3035, 3035], "frequencies_at_zone_boundary_cm-1": {"q = (0, 1/2, 1) ≡ (1/2, 1/2, 0)": [62, 71, 88, 103, 139, 144, 158, 167, 175, 177, 203, 212, 223, 238, 241, 262, 275, 281, 283, 290, 294, 781, 783, 787, 1095, 1098, 1102, 1377, 1380, 1388, 1432, 1443, 1458, 1588, 1599, 1694, 3034, 3035, 3035], "q = (1/2, 0, 1/2)": [80, 105, 123, 123, 137, 153, 170, 175, 189, 194, 203, 221, 226, 228, 228, 255, 256, 262, 278, 280, 319, 788, 789, 793, 1093, 1095, 1097, 1374, 1380, 1382, 1443, 1444, 1445, 1582, 1602, 1626, 3035, 3036, 3036], "q = (0, 0, 3/2) ≡ (0, 1, 1/2)": [91, 91, 94, 109, 137, 137, 155, 190, 190, 206, 215, 215, 227, 227, 231, 236, 260, 260, 282, 282, 319, 787, 787, 795, 1093, 1093, 1099, 1370, 1370, 1390, 1442, 1442, 1452, 1597, 1606, 1606, 3035, 3036, 3036]}, "dispersion_cm-1": {"(ζ, 0, 0)": {"ζ = 0": [0, 0, 0, 124, 126, 129, 159, 162, 170, 186, 186, 202, 231, 255, 255, 256, 274, 281, 282, 282, 327, 783, 783, 783, 1091, 1102, 1102, 1380, 1382, 1384, 1428, 1447, 1457, 1597, 1600, 1686, 3034, 3035, 3035], "ζ = 3/4*": [68, 72, 83, 102, 143, 144, 157, 160, 168, 177, 207, 216, 219, 237, 246, 269, 270, 279, 283, 285, 298, 781, 781, 789, 1095, 1098, 1101, 1378, 1379, 1388, 1434, 1442, 1459, 1592, 1595, 1694, 3034, 3035, 3035], "ζ = 3/2": [62, 71, 88, 103, 139, 144, 158, 167, 175, 177, 203, 212, 223, 238, 241, 262, 275, 281, 283, 290, 294, 781, 783, 787, 1095, 1098, 1102, 1377, 1380, 1388, 1432, 1443, 1458, 1588, 1599, 1694, 3034, 3035, 3035]}, "(ζ, ζ, 0)": {"ζ = 0": [0, 0, 0, 124, 126, 129, 159, 162, 170, 186, 186, 202, 231, 255, 255, 256, 274, 281, 282, 282, 327, 783, 783, 783, 1091, 1102, 1102, 1380, 1382, 1384, 1428, 1447, 1457, 1597, 1600, 1686, 3034, 3035, 3035], "ζ = 1/3*": [49, 66, 84, 97, 141, 147, 153, 168, 169, 180, 193, 215, 224, 237, 254, 263, 270, 280, 282, 286, 306, 781, 783, 786, 1093, 1100, 1102, 1378, 1380, 1387, 1431, 1445, 1458, 1591, 1599, 1692, 3034, 3035, 3035], "ζ = 1/2": [62, 71, 88, 103, 139, 144, 158, 167, 175, 177, 203, 212, 223, 238, 241, 262, 275, 281, 283, 290, 294, 781, 783, 787, 1095, 1098, 1102, 1377, 1380, 1388, 1432, 1443, 1458, 1588, 1599, 1694, 3034, 3035, 3035]}, "(0, 0, ζ)": {"ζ = 0": [0, 0, 0, 124, 126, 126, 159, 159, 186, 186, 202, 209, 231, 231, 255, 255, 263, 274, 282, 282, 299, 783, 783, 799, 1091, 1102, 1102, 1380, 1380, 1395, 1439, 1447, 1447, 1597, 1597, 1615, 3034, 3035, 3035], "ζ = 3/4": [92, 97, 97, 120, 149, 149, 175, 175, 188, 195, 195, 203, 225, 225, 231, 255, 263, 263, 283, 283, 320, 787, 787, 787, 1096, 1096, 1097, 1380, 1380, 1384, 1438, 1438, 1453, 1585, 1585, 1677, 3034, 3034, 3036], "ζ = 3/2": [91, 91, 94, 109, 137, 137, 155, 190, 190, 206, 215, 215, 227, 227, 231, 236, 260, 260, 282, 282, 319, 787, 787, 795, 1093, 1093, 1099, 1370, 1370, 1390, 1442, 1442, 1452, 1597, 1606, 1606, 3035, 3036, 3036]}}, "density_of_states": {"bin_width_cm-1": 200, "percent_of_modes": [26, 28, 0, 8, 0, 8, 8, 12, 3, 0, 0, 0, 0, 0, 0, 8]}, "mean_frequency_cm-1": 826, "mean_frequency_by_element_cm-1": {"Pr": 141, "H": 1660, "C": 912, "O": 480}, "debye_temperature_of_the_mean_frequency_K": 1584, "widest_gap_cm-1": 1336, "branch_groups": [{"branches": 21, "range_cm-1": [0, 327], "kinetic_energy_percent": {"O": 61, "C": 18, "Pr": 14}}, {"branches": 3, "range_cm-1": [780, 799], "kinetic_energy_percent": {"O": 75, "C": 23}}, {"branches": 3, "range_cm-1": [1091, 1102], "kinetic_energy_percent": {"H": 59, "C": 36}}, {"branches": 3, "range_cm-1": [1370, 1395], "kinetic_energy_percent": {"O": 55, "C": 40}}, {"branches": 3, "range_cm-1": [1428, 1459], "kinetic_energy_percent": {"H": 79, "O": 16}}, {"branches": 3, "range_cm-1": [1582, 1698], "kinetic_energy_percent": {"C": 65, "O": 21, "H": 13}}, {"branches": 3, "range_cm-1": [3034, 3036], "kinetic_energy_percent": {"H": 92}}], "zero_point_energy_meV_per_atom": 153.5, "vibrational_free_energy_meV_per_atom": {"50 K": 153, "100 K": 152, "200 K": 144, "298 K": 130, "600 K": 61, "1000 K": -73}, "vibrational_entropy_J_per_K_mol_atoms": {"50 K": 1.1, "100 K": 4.4, "200 K": 11.1, "298 K": 16.1, "600 K": 27.0, "1000 K": 37.0}, "isochoric_heat_capacity_J_per_K_mol_atoms": {"50 K": 2.6, "100 K": 7.3, "200 K": 11.5, "298 K": 13.5, "600 K": 18.0, "1000 K": 21.1}, "isochoric_specific_heat_at_298_K_J_per_g_K": 0.638, "mean_on_site_force_constant_N_per_m": {"Pr": 209, "H": 223, "C": 931, "O": 420}, "rms_displacement_along_one_axis_at_298_K_Å": {"Pr": 0.076, "H": 0.212, "C": 0.111, "O": 0.118}, "rms_displacement_along_one_axis_at_0_K_Å": {"Pr": 0.033, "H": 0.151, "C": 0.064, "O": 0.067}, "rms_displacement_by_axis_at_298_K_Å": {"Pr": {"c": 0.072, "perpendicular to c": 0.078}, "H": {"c": 0.122, "perpendicular to c": 0.245}, "C": {"c": 0.092, "perpendicular to c": 0.119}, "O": {"c": 0.104, "perpendicular to c": 0.125}}}, "structure": {"cell": {"a": 10.645, "c": 4.115}, "sites": [["Pr", "3a", 0, 0, 0], ["H", "9b", 0.1613, 0.8387, 0.4599], ["C", "9b", 0.1803, 0.8197, 0.207], ["O", "9b", 0.1345, 0.8655, 0.9827], ["O", "9b", 0.2483, 0.7517, 0.1633]], "relaxed_in": "r²SCAN", "starting_structure": "a measured one from the Crystallography Open Database"}, "ground_state": {"method": "r²SCAN", "program": "our DFT code", "energy_above_hull_meV_per_atom": 120, "magnetic_order_without_4f_moments": "none"}, "notes_on_the_results": {"notes": ["The optical frequencies at Γ are without the shift of the longitudinal modes, which takes none above the highest.", "The zone's boundary is listed only where a wave doubles the cell. The softest mode there has 68% of its kinetic energy on Pr and 25% on O."]}, "run_times": {"this_property": ["Our DFT code, r²SCAN single point, 19 runs (13 atoms, 128 k-points): 9 to 17 s each on 4 vCPUs (AMD EPYC), summing to 4.9 min.", "Our DFT code, r²SCAN single point, 84 runs: from 7 s (26 atoms, 64 k-points) to 21 s (52 atoms, 32 k-points) on 16 vCPUs (AMD EPYC), summing to 17 min.", "Our DFT code, r²SCAN DFPT permittivity and Born charges with their ground state (13 atoms, 112 k-points): 27 s on 16 vCPUs (AMD EPYC).", "phonopy, phonon spectrum and thermal properties from given force constants (13 atoms): 4 s on 4 vCPUs (AMD EPYC).", "phonopy, phonon density of states from given force constants (13 atoms): 3 s on 4 vCPUs (AMD EPYC).", "phonopy, phonon dispersion from given force constants (13 atoms): 1 s on 4 vCPUs (AMD EPYC).", "Together these used 5.0 vCPU-hours."]}}